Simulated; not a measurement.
{"material": "P-31c Ti₃O(0001) on I4/mmm Hf₃Te₂(001)", "family": "joints between two conductors", "design": {"substrate": "Hf3Te2", "film": "Ti3O", "fit": 1}, "method": "One abrupt interface between two stoichiometric slabs in vacuum, at 0 K, with the film strained to the substrate. Indices are on the axes of each space group's standard setting. Each crystal was relaxed beforehand in r²SCAN+rVV10 in VASP. The learned potential PET-MAD ranked its faces and endings, and with D3 chose the arrangement, and but for magnetic metals and some other magnets set the film's thinning and inner displacements and each slab's far face, which DFT holds as they are. r²SCAN+rVV10 in our DFT code (PAW, 480 eV, dipole correction) relaxed up to 6 Å on each side of the interface, and the same atoms of each slab alone, for up to three pairs of endings. The values are those of the pair with the highest work of separation less the cost of its two cuts, which is the potential's less what the bare slabs gain in DFT.", "check_against_measurements": {"summary": "The works were compared with published values for 30 pairs. The 6 pairs of solid elements, whose values rest on estimated surface energies, were 0.27 J/m² off (root mean square), but the 24 of a metal on a carbide, nitride or boride, mostly measured as liquid drops and then raised by 28% (the median by which the solid metals' calculated surface energies exceed their liquids' measured surface tensions), were 1.3 J/m² too high on average, and their differences hardly beat predicting none (1.15 against 1.26 J/m²). The work functions of 41 faces, nearly all of elements, were 0.31 eV off, and 0.11 eV too low on average. Works between other compounds, and the distance, are unchecked. About a fifth of the library was added after this comparison: most of its magnets, ordered alloys and semimetals, every crystal of over 24 atoms, and those with Pr, Nd or a noble gas.", "properties": {"work of separation": {"bar": "missed, with an error in a change of 1.18 J/m², against a bar of 0.45 and 1.44 for predicting no change", "least_change_taken_as_resolved": "1.45 J/m²"}, "contact potential": {"bar": "missed, with an error in a change of 0.41 eV, against a bar of 0.30 and 0.82 for predicting no change", "least_change_taken_as_resolved": "0.45 eV"}}}, "warnings": ["Nothing tests how far the two crystals would react in time, or whether this interface could be grown. Other faces, endings or oxygen contents can give very different values."], "substrate": {"formula": "Hf3Te2", "space_group": "I4/mmm", "lattice_lengths_A": [3.68, 3.68, 18.276], "face": "(001)", "cells_in_the_ending": 1, "outer_planes_before_relaxing": "Te, Hf at 1.3 Å", "on_the_relaxed_bare_face": "each element's outermost atom lies at a depth of 0.0 Å for Te and 1.3 Å for Hf", "bare_work_function_eV": 4.11}, "film": {"formula": "Ti3O", "space_group": "P-31c", "lattice_lengths_A": [5.127, 5.127, 9.462], "face": "(0001)", "cells_in_the_ending": 1, "outer_planes_before_relaxing": "Ti₃, Ti₃ at 2.2 Å", "on_the_relaxed_bare_face": "each element's outermost atom lies at a depth of 0.0 Å for Ti and 3.5 Å for O", "note": "The lattice lengths are the unstrained crystal's, and the bare levels the strained film's.", "bare_work_function_eV": 4.7}, "fit": "3 cells of Ti₃O(0001) on 5 of Hf₃Te₂(001), with [11-20] along [1-10], in 67.7 Å² and 122 atoms; the film is strained by +1.5% and −2.3% in the plane and +0.3% along its normal", "values": {"work_of_separation_J_per_m2": 2.11, "shortest_distance_across_A": 2.68, "contact_potential_eV": 0.59}, "standard_errors": {}, "definitions": {"work_of_separation_J_per_m2": "The energy to part the interface into two relaxed slabs, with the film still strained.", "shortest_distance_across_A": "The shortest distance between an atom of the substrate and one of the film.", "contact_potential_eV": "The film's work function less the substrate's, on the bare faces that join."}, "search": ["the learned potential PET-MAD, with D3's dispersion, relaxed 30 placings of 3 pairs of endings, and has a work of separation of 2.51 J/m² for this one", "Hf₃Te₂ ends, before relaxing and in one cell of its face, in Te, Hf at 1.3 Å", "Ti₃O ends, before relaxing and in one cell of its face, in Ti₃, Ti₃ at 2.2 Å"], "other_endings": [], "bonding": "shortest distance across 2.68 Å (Ti–Te, the film's atom first); contacts within 1.17 times their covalent radii and 0.7 Å of both atoms' shortest: Ti–Te 23.6 per nm² at 2.68–3.26 Å", "structure": {"cell_A": [[3.68, 3.68, 0.0], [-11.04, 7.36, 0.0], [0.0, 0.0, 43.2]], "symbols": "Te Hf Hf Hf Te Te Hf Hf Hf Te Te Hf Hf Hf Te Te Hf Hf Hf Te Te Hf Hf Hf Te Te Hf Hf Hf Te Te Hf Hf Hf Te Te Hf Hf Hf Te Te Hf Hf Hf Te Te Hf Hf Hf Te O O Ti Ti Ti Ti Ti Ti O O Ti Ti Ti Ti Ti Ti O O Ti Ti Ti Ti Ti Ti O O Ti Ti Ti Ti Ti Ti O O Ti Ti Ti Ti Ti Ti O O Ti Ti Ti Ti Ti Ti O O Ti Ti Ti Ti Ti Ti O O Ti Ti Ti Ti Ti Ti O O Ti Ti Ti Ti Ti Ti", "substrate_atoms": 50, "positions_from_the_learned_potential_A": [[-5.52, 9.2, 6.66], [-7.36, 7.36, 7.98], [-5.52, 9.2, 9.66], [-7.36, 7.36, 11.36], [-5.52, 9.2, 12.68], [-7.36, 7.36, 15.76], [-5.52, 9.2, 17.07], [-7.37, 7.36, 18.77], [-5.53, 9.19, 20.45], [-7.35, 7.35, 21.71], [-1.84, 5.52, 6.66], [-3.68, 3.68, 7.98], [-1.84, 5.52, 9.66], [-3.68, 3.68, 11.36], [-1.84, 5.52, 12.68], [-3.68, 3.68, 15.76], [-1.84, 5.52, 17.07], [-3.67, 3.68, 18.75], [-1.84, 5.52, 20.41], [-3.67, 3.7, 21.66], [-5.52, 5.52, 6.66], [-3.68, 7.36, 7.98], [-5.52, 5.52, 9.66], [-3.68, 7.36, 11.36], [-5.52, 5.52, 12.68], [-3.68, 7.36, 15.76], [-5.52, 5.52, 17.07], [-3.68, 7.37, 18.76], [-5.52, 5.53, 20.42], [-3.67, 7.35, 21.71], [-9.2, 9.2, 6.66], [-7.36, 11.04, 7.98], [-9.2, 9.2, 9.66], [0.0, 0.0, 11.36], [1.84, 1.84, 12.68], [0.0, 0.0, 15.76], [1.84, 1.84, 17.07], [-7.36, 11.04, 18.78], [-9.2, 9.19, 20.46], [3.67, 3.68, 21.73], [-1.84, 1.84, 6.66], [0.0, 3.68, 7.98], [-1.84, 1.84, 9.66], [0.0, 3.68, 11.36], [-1.84, 1.84, 12.68], [0.0, 3.68, 15.76], [-1.84, 1.84, 17.07], [0.01, 3.67, 18.77], [-1.83, 1.84, 20.44], [-0.0, 3.69, 21.72], [-4.26, 7.04, 36.54], [-5.09, 4.2, 36.54], [-3.49, 3.74, 35.58], [-5.42, 5.83, 35.59], [-2.62, 6.72, 35.6], [-3.78, 5.48, 33.34], [-1.78, 3.41, 33.33], [-0.96, 6.26, 33.31], [-4.23, 7.09, 32.09], [-2.18, 5.04, 32.09], [-2.63, 6.64, 30.81], [-0.55, 4.65, 30.83], [-3.39, 3.81, 30.84], [-0.88, 6.35, 28.63], [-6.64, 4.67, 28.61], [-3.79, 5.5, 28.6], [-4.16, 7.15, 27.37], [-5.01, 4.25, 27.36], [-3.41, 3.83, 26.1], [-5.35, 5.92, 26.17], [-2.56, 6.76, 26.09], [-3.75, 5.51, 23.86], [-1.78, 3.51, 23.87], [-0.89, 6.27, 23.95], [-3.04, 2.13, 36.54], [-0.19, 2.97, 36.54], [1.41, 2.51, 35.58], [-0.51, 4.61, 35.59], [-1.4, 1.81, 35.6], [1.12, 4.25, 33.34], [-7.92, 9.54, 33.33], [0.27, 1.35, 33.31], [-3.0, 2.18, 32.09], [2.73, 3.81, 32.09], [-1.4, 1.73, 30.81], [-10.36, 7.1, 30.83], [1.52, 2.59, 30.84], [0.35, 1.44, 28.63], [-1.72, 3.44, 28.61], [1.13, 4.26, 28.6], [-2.97, 2.22, 27.36], [-0.08, 3.05, 27.37], [1.54, 2.56, 26.13], [-0.44, 4.65, 26.09], [-1.31, 1.88, 26.16], [1.43, 4.32, 23.96], [-7.81, 9.42, 23.89], [0.36, 1.67, 23.89], [-9.17, 8.27, 36.54], [-6.32, 9.1, 36.54], [-4.72, 8.64, 35.58], [-10.32, 7.06, 35.59], [-7.53, 7.95, 35.6], [-8.69, 6.7, 33.34], [-6.69, 4.63, 33.33], [-5.86, 7.48, 33.31], [-9.13, 8.31, 32.09], [-7.08, 6.26, 32.09], [-7.53, 7.87, 30.81], [-5.46, 5.87, 30.83], [-4.61, 8.72, 30.84], [-5.79, 7.58, 28.63], [-7.87, 9.55, 28.62], [-8.72, 6.71, 28.61], [-9.09, 8.32, 27.35], [-6.27, 9.18, 27.35], [-4.66, 8.75, 26.13], [-10.39, 7.13, 26.11], [-7.46, 7.88, 26.11], [-8.84, 6.78, 23.92], [-6.57, 4.94, 23.99], [-5.62, 7.59, 23.87]], "relaxed_positions_A": [[-5.52, 9.2, 6.66], [-7.36, 7.36, 7.98], [-5.52, 9.2, 9.66], [-7.36, 7.36, 11.36], [-5.52, 9.2, 12.68], [-7.36, 7.36, 15.76], [-5.52, 9.2, 17.07], [-7.36, 7.37, 18.78], [-5.54, 9.19, 20.52], [-7.36, 7.33, 21.75], [-1.84, 5.52, 6.66], [-3.68, 3.68, 7.98], [-1.84, 5.52, 9.66], [-3.68, 3.68, 11.36], [-1.84, 5.52, 12.68], [-3.68, 3.68, 15.76], [-1.84, 5.52, 17.07], [-3.67, 3.68, 18.76], [-1.85, 5.51, 20.49], [-3.69, 3.69, 21.71], [-5.52, 5.52, 6.66], [-3.68, 7.36, 7.98], [-5.52, 5.52, 9.66], [-3.68, 7.36, 11.36], [-5.52, 5.52, 12.68], [-3.68, 7.36, 15.76], [-5.52, 5.52, 17.07], [-3.69, 7.36, 18.77], [-5.52, 5.53, 20.48], [-3.68, 7.35, 21.73], [-9.2, 9.2, 6.66], [-7.36, 11.04, 7.98], [-9.2, 9.2, 9.66], [0.0, 0.0, 11.36], [1.84, 1.84, 12.68], [0.0, 0.0, 15.76], [1.84, 1.84, 17.07], [-7.35, 11.04, 18.79], [-9.21, 9.19, 20.53], [3.66, 3.67, 21.76], [-1.84, 1.84, 6.66], [0.0, 3.68, 7.98], [-1.84, 1.84, 9.66], [0.0, 3.68, 11.36], [-1.84, 1.84, 12.68], [0.0, 3.68, 15.76], [-1.84, 1.84, 17.07], [0.0, 3.67, 18.78], [-1.83, 1.84, 20.51], [-0.01, 3.69, 21.75], [-4.24, 7.07, 36.61], [-5.07, 4.23, 36.61], [-3.47, 3.76, 35.65], [-5.39, 5.86, 35.66], [-2.6, 6.75, 35.67], [-3.76, 5.51, 33.41], [-1.76, 3.43, 33.39], [-0.93, 6.28, 33.38], [-4.2, 7.12, 32.16], [-2.15, 5.07, 32.15], [-2.6, 6.67, 30.88], [-0.52, 4.67, 30.9], [-3.36, 3.84, 30.91], [-0.84, 6.37, 28.69], [-6.62, 4.7, 28.66], [-3.77, 5.51, 28.66], [-4.14, 7.16, 27.42], [-4.99, 4.28, 27.41], [-3.4, 3.83, 26.14], [-5.36, 5.94, 26.21], [-2.55, 6.76, 26.13], [-3.73, 5.54, 23.91], [-1.76, 3.5, 23.92], [-0.9, 6.25, 23.97], [-3.01, 2.16, 36.61], [-0.16, 3.0, 36.61], [1.44, 2.54, 35.65], [-0.49, 4.63, 35.66], [-1.37, 1.84, 35.67], [1.15, 4.28, 33.41], [-7.89, 9.57, 33.39], [0.29, 1.38, 33.38], [-2.98, 2.21, 32.16], [2.75, 3.84, 32.15], [-1.38, 1.76, 30.88], [-10.34, 7.13, 30.9], [1.54, 2.62, 30.91], [0.39, 1.47, 28.69], [-1.7, 3.47, 28.66], [1.15, 4.28, 28.66], [-2.94, 2.23, 27.41], [-0.06, 3.07, 27.42], [1.55, 2.57, 26.15], [-0.44, 4.66, 26.14], [-1.28, 1.88, 26.2], [1.38, 4.33, 24.0], [-7.73, 9.49, 23.98], [0.34, 1.64, 23.93], [-9.14, 8.3, 36.61], [-6.29, 9.13, 36.61], [-4.7, 8.67, 35.65], [-10.3, 7.09, 35.66], [-7.5, 7.98, 35.67], [-8.67, 6.73, 33.41], [-6.67, 4.66, 33.39], [-5.84, 7.51, 33.38], [-9.11, 8.34, 32.16], [-7.06, 6.29, 32.15], [-7.51, 7.9, 30.88], [-5.43, 5.9, 30.9], [-4.59, 8.75, 30.91], [-5.74, 7.61, 28.69], [-7.84, 9.59, 28.68], [-8.68, 6.73, 28.67], [-9.05, 8.35, 27.42], [-6.23, 9.2, 27.42], [-4.65, 8.76, 26.14], [-10.35, 7.17, 26.19], [-7.42, 7.91, 26.19], [-8.78, 6.86, 24.01], [-6.54, 4.9, 23.99], [-5.63, 7.58, 23.9]], "largest_force_eV_per_A": 0.051}, "run_times": ["structure search with the learned potential PET-MAD and D3 (122 atoms): 178 s on 16 vCPUs (AMD EPYC).", "r²SCAN+rVV10 relaxation of a slab in our DFT code, 3 runs (50 to 122 atoms): 120 to 1,063 s each on 16 vCPUs (Intel Xeon).", "r²SCAN+rVV10 single point of a slab in our DFT code, 3 runs (50 to 122 atoms): 125 to 1,038 s each on 16 vCPUs (Intel Xeon)."]}